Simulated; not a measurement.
{"reaction": "Sb(NMe2)3 + H2O → Sb(NMe2)2(OH) + HNMe2", "what": "Exchange of NMe2 in tris(dimethylamido)antimony with H2O, in the gas", "ligands": {"NMe2": "dimethylamido", "OH": "hydroxo"}, "about": "Each species is calculated as one uncharged molecule in vacuum, in its lowest form found, whatever its form in a real solid, liquid or vapour. Molecules are chosen to fill series, and some have never been made.", "series": ["Exchange of NMe2 in M(NMe2)3 with H2O, in the gas", "Exchange of X in SbX3 with H2O, in the gas", "Exchange of NMe2 in Sb(NMe2)3 with a co-reactant, in the gas"], "method": {"program": "The DFT code, in Gaussian basis sets, with all electrons and scalar relativity (X2C).", "structures": "Shapes, conformers and spins were searched with the learned potential OrbMol-v2. The lowest few of each spin were then relaxed in PBE0-D3(BJ), which also gave the harmonic vibrations. That used x2c-TZVPPall on C and H, and the energies' basis on other atoms.", "energies": "Single points on those structures, each with a search for lower electronic states, in x2c-TZVPPall (quadruple zeta from K on) with added diffuse functions, and with no counterpoise correction. Open shells are unrestricted, and so is a singlet where that lowers it. Each species has the spin that is lowest in ωB97M-V, which is the main method. ωB97M(2) is a double hybrid.", "CCSD(T)": "On restricted Hartree–Fock orbitals, in x2c-TZVPPall, plus MP2's change on going to x2c-QZVPPall with added diffuse functions. Hf to Hg instead have cc-pwCVTZ-PP and cc-pwCVQZ-PP, with core potentials. The valence is correlated, with any shells just under it, and the rest is frozen. It isn't extrapolated to a complete basis.", "thermal_terms": "An ideal gas at 1 bar, of rigid rotors with PBE0-D3(BJ)'s unscaled harmonic vibrations. The entropy of modes under about 100 cm⁻¹ is damped by Grimme's formula. Only one conformer counts, so entropies and free energies of floppy molecules are rough. All the methods share these terms, and the spin–orbit shift.", "charges_and_bond_orders": "Intrinsic charges and spin populations come from the DFT code's own form of intrinsic atomic orbitals, and bond orders are Wiberg–Mayer indices in similar orbitals.", "spin_orbit_coupling": "Its shift is that of self-consistent two-component PBE0, in a triple-zeta basis with spin–orbit core potentials on heavy atoms. A light degenerate radical has its first-order lowering instead, and a free F, Cl or Br atom has its hydride's shift plus that lowering (an atom's from the DFT code's built-in PBE atom)."}, "check_against_measurements": "This reaction counts as unchecked, as the check had too few cases like it. On 30 measured exchange enthalpies (nearly all the mean, per ligand, of replacing all of a centre's halides, methyls or hydrides with HF or water), ωB97M-V is off by a mean of 5 kJ/mol (11%), and passes the marks that were set beforehand.", "check_of_the_search": "Of 139 random reactions that were searched again, with 2.5 times the effort and other random starts, 0 of 263 species and 2 of 32 saddles came out over 4 kJ/mol lower. The largest fall in a barrier was 41 kJ/mol (13%). The reaction enthalpies moved by a mean of 0.1 kJ/mol (0.04%). That leaves out 1 whose repeat hadn't ended.", "products_less_reactants": {"enthalpy_at_298_K_kJ_per_mol": {"ωB97M-V": -27.6, "PBE0-D3(BJ)": -24.2, "r²SCAN-D4": -31.1, "ωB97M(2)": -26.2, "CCSD(T)": -21.9}, "agreement": "The 5 values agree on its sign. They span 9 kJ/mol, or 34% of ωB97M-V's.", "its_parts_kJ_per_mol": {"ωB97M-V electronic energy": -30.7, "spin–orbit shift": 0.1, "PBE0-D3(BJ) zero-point energy": 7.1, "heating to 298 K": -4.1}, "PBE0-D3(BJ)_entropy_at_298_K_J_per_mol_K": 31, "ωB97M-V_Gibbs_energy_at_1_bar_kJ_per_mol": {"298 K": -37, "500 K": -44, "700 K": -52}, "D3(BJ)_dispersion's_part_of_PBE0's_value_kJ_per_mol": 12.8}, "barrier": {"path": "One step, in the reactant's spin, in which one molecule of the co-reactant binds to the centre, and passes a hydrogen to the leaving ligand's donor atom. No other mechanism was searched, and one may be faster. Any complex of the two reactants isn't calculated here. Where a Lewis acid meets a base such as NH3 or H2O, the barrier from their complex can be higher by 100 kJ/mol or more.", "search": "It's the lowest found in 32 tries with the learned potential OrbMol-v2, refined in PBE0-D3(BJ). Only the potential's own saddle, which lies close by, was followed downhill to both sides.", "check_against_measurements": "This kind of step is unchecked, as the check had no such case. A check on 9 measured activation energies (of β-hydride elimination from alkyls of B, Al and Ga, and of the decay of SiH4, Si2H6 and GeH4) missed its marks, as only 5 gave a saddle in PBE0. With ωB97M-V added for such saddles, 9 of the same cases give one, and ωB97M-V is off by a mean of 10 kJ/mol (6.3%), and most on Si2H6, whose saddle lies under its products. Its changes between like molecules are 83% off, and too few are clear for a verdict.", "from_the_separate_reactants_to_the_saddle_without_tunnelling": {"enthalpy_at_298_K_kJ_per_mol": {"ωB97M-V": 21.9, "PBE0-D3(BJ)": 13.7, "r²SCAN-D4": 5.4, "ωB97M(2)": 22.8, "CCSD(T)": 23.6}, "agreement": "The 5 values agree on its sign. They span 18 kJ/mol, or 83% of ωB97M-V's.", "its_parts_kJ_per_mol": {"ωB97M-V electronic energy": 26.6, "spin–orbit shift": 0.1, "PBE0-D3(BJ) zero-point energy": 0.3, "heating to 298 K": -5.2}, "PBE0-D3(BJ)_entropy_at_298_K_J_per_mol_K": -153, "ωB97M-V_Gibbs_energy_at_1_bar_kJ_per_mol": {"298 K": 68, "500 K": 99, "700 K": 129}, "D3(BJ)_dispersion's_part_of_PBE0's_value_kJ_per_mol": -12.0}, "saddle_in_PBE0-D3(BJ)": {"imaginary_wavenumber_cm⁻¹": 854, "breaking": [{"bond": "O–H", "length_Å": 1.275, "order": 0.36}, {"bond": "Sb–N", "length_Å": 2.198, "order": 0.57}], "forming": [{"bond": "N–H", "length_Å": 1.211, "order": 0.49}, {"bond": "Sb–O", "length_Å": 2.498, "order": 0.23}], "moving_hydrogen's_intrinsic_charge_e": 0.32, "centre's_intrinsic_charge_e": 1.15, "atoms_Å": "Sb 0.000 0.000 0.000; C 0.235 -1.434 -2.577; N -0.191 -1.620 -1.207; C 0.085 -2.964 -0.751; H 1.292 -1.699 -2.729; H 0.092 -0.400 -2.893; H -0.358 -2.073 -3.244; H -0.168 -3.089 0.299; H -0.498 -3.676 -1.349; H 1.146 -3.236 -0.862; C -0.854 2.555 -1.343; N -1.099 1.140 -1.291; C -2.208 0.719 -2.099; H 0.001 2.821 -0.714; H -1.716 3.144 -0.992; H -0.628 2.893 -2.365; H -2.064 0.993 -3.155; H -3.155 1.180 -1.778; H -2.320 -0.364 -2.053; C -2.189 0.617 2.006; N -1.719 -0.536 1.261; C -2.809 -1.302 0.686; H -2.677 1.344 1.349; H -2.905 0.312 2.776; H -1.348 1.110 2.500; H -2.415 -2.088 0.044; H -3.407 -1.759 1.482; H -3.466 -0.667 0.087; O 0.327 -1.615 1.877; H -0.868 -1.170 1.843; H 0.879 -1.285 2.586"}}, "rates": {"method": "Transition-state theory for this one path, with no tunnelling or recrossing, for a free precursor molecule in 100 Pa of the co-reactant. It's capped where the step or its reverse would outrun the collisions of hard spheres 5 Å across. Where the two bind by over about 90 kJ/mol, most of the precursor can be held as their complex, and reacts more slowly than this. It's the forward rate alone, in the high-pressure limit, so a small molecule at a reactor's pressure can be far slower, and a surface far faster. The rates aren't checked against measurements, and an error of 10 kJ/mol changes one 8-fold at 300 °C. The methods share their entropies, whose error can be tenfold too, and isn't in the spread.", "200 °C": {"log10_of_the_rate_per_s": {"ωB97M-V": -0.4, "PBE0-D3(BJ)": 0.5, "r²SCAN-D4": 1.4, "ωB97M(2)": -0.5, "CCSD(T)": -0.6}, "spread_across_methods_in_powers_of_ten": 2.0, "in_ωB97M-V": {"set_by": "the saddle", "ΔH_kJ_per_mol": 22, "log10_of_the_prefactor_of_exp(−ΔH/RT)_per_s": 2.0}}, "300 °C": {"log10_of_the_rate_per_s": {"ωB97M-V": 0.1, "PBE0-D3(BJ)": 0.8, "r²SCAN-D4": 1.6, "ωB97M(2)": 0.0, "CCSD(T)": -0.1}, "spread_across_methods_in_powers_of_ten": 1.7, "in_ωB97M-V": {"set_by": "the saddle", "ΔH_kJ_per_mol": 23, "log10_of_the_prefactor_of_exp(−ΔH/RT)_per_s": 2.2}}, "400 °C": {"log10_of_the_rate_per_s": {"ωB97M-V": 0.5, "PBE0-D3(BJ)": 1.1, "r²SCAN-D4": 1.7, "ωB97M(2)": 0.4, "CCSD(T)": 0.3}, "spread_across_methods_in_powers_of_ten": 1.4, "in_ωB97M-V": {"set_by": "the saddle", "ΔH_kJ_per_mol": 23, "log10_of_the_prefactor_of_exp(−ΔH/RT)_per_s": 2.3}}}, "species": [{"species": "Sb(NMe2)3", "name": "tris(dimethylamido)antimony", "formula": "C6H18N3Sb", "spin": "singlet", "starts_relaxed": {"by the learned potential": 32, "by DFT, until clearly higher": 2}, "in_PBE0-D3(BJ)": {"bonds_to_the_centre": [{"ligand": "NMe2", "count": 1, "distances_Å": {"Sb–N": 2.039}, "bond_order": 0.8, "relaxed_force_constant_N_per_m": 249, "ligand's_intrinsic_charge_e": -0.36}, {"ligand": "NMe2", "count": 2, "distances_Å": {"Sb–N": 2.022}, "bond_order": 0.83, "relaxed_force_constant_N_per_m": 249, "ligand's_intrinsic_charge_e": -0.37}], "angles_degrees": {"N–Sb–N": [91, 107]}, "centre's_charge_e": {"intrinsic": 1.1, "Bader": 1.61}, "dipole_moment_D": 0.26, "highest_filled_level_eV": -5.73, "orbital_gap_eV": 5.36, "zero_point_energy_kJ_per_mol": 644.0, "entropy_at_298_K_J_per_mol_K": 510, "strongest_harmonic_infrared_bands_[cm⁻¹,km/mol]": [[976, 341], [1248, 108], [2955, 380], [2966, 326], [3008, 233]], "atoms_Å": "Sb 0.000 0.000 0.000; C 0.678 -1.683 -2.363; N -0.071 -1.697 -1.128; C 0.074 -2.948 -0.421; H 1.750 -1.900 -2.224; H 0.587 -0.712 -2.852; H 0.282 -2.442 -3.048; H -0.466 -2.913 0.527; H -0.349 -3.765 -1.018; H 1.123 -3.210 -0.211; C -0.588 2.531 -1.469; N -0.751 1.102 -1.520; C -1.870 0.682 -2.322; H 0.261 2.800 -0.834; H -1.476 3.050 -1.076; H -0.391 2.938 -2.470; H -1.748 1.020 -3.360; H -2.827 1.086 -1.957; H -1.939 -0.406 -2.331; C -1.801 0.024 2.379; N -1.577 -0.613 1.108; C -2.766 -1.190 0.539; H -2.554 0.826 2.330; H -2.151 -0.703 3.124; H -0.875 0.463 2.761; H -2.535 -1.662 -0.416; H -3.176 -1.960 1.205; H -3.559 -0.445 0.373"}}, {"species": "H2O", "name": "water", "formula": "H2O", "smiles": "O", "spin": "singlet"}, {"species": "Sb(NMe2)2(OH)", "name": "bis(dimethylamido)(hydroxo)antimony", "formula": "C4H13N2OSb", "spin": "singlet", "starts_relaxed": {"by the learned potential": 36, "by DFT, until clearly higher": 4}, "in_PBE0-D3(BJ)": {"bonds_to_the_centre": [{"ligand": "NMe2", "count": 1, "distances_Å": {"Sb–N": 2.041}, "bond_order": 0.8, "relaxed_force_constant_N_per_m": 248, "ligand's_intrinsic_charge_e": -0.37}, {"ligand": "NMe2", "count": 1, "distances_Å": {"Sb–N": 2.006}, "bond_order": 0.88, "relaxed_force_constant_N_per_m": 274, "ligand's_intrinsic_charge_e": -0.35}, {"ligand": "OH", "count": 1, "distances_Å": {"Sb–O": 1.969}, "bond_order": 0.74, "relaxed_force_constant_N_per_m": 296, "ligand's_intrinsic_charge_e": -0.51}], "angles_degrees": {"N–Sb–N": [92], "N–Sb–O": [91, 103]}, "centre's_charge_e": {"intrinsic": 1.23, "Bader": 1.7}, "dipole_moment_D": 1.76, "highest_filled_level_eV": -6.03, "orbital_gap_eV": 5.49, "zero_point_energy_kJ_per_mol": 464.8, "entropy_at_298_K_J_per_mol_K": 458, "strongest_harmonic_infrared_bands_[cm⁻¹,km/mol]": [[597, 91], [973, 164], [2959, 266], [2977, 192], [3024, 168]], "atoms_Å": "Sb 0.000 0.000 0.000; C -1.777 -2.168 -1.060; N -1.595 -0.734 -1.039; C -1.835 -0.139 -2.336; H -2.823 -2.407 -1.288; H -1.157 -2.673 -1.817; H -1.543 -2.595 -0.084; H -1.216 -0.577 -3.136; H -1.645 0.936 -2.306; H -2.883 -0.281 -2.625; C -1.984 -0.786 2.150; N -0.618 -0.866 1.700; C 0.331 -1.081 2.763; H -2.134 0.017 2.887; H -2.649 -0.608 1.303; H -2.290 -1.728 2.623; H 1.352 -1.094 2.373; H 0.153 -2.047 3.252; H 0.280 -0.304 3.539; O -0.825 1.786 0.079; H -1.780 1.708 0.157"}}, {"species": "HNMe2", "name": "dimethylamine", "formula": "C2H7N", "smiles": "CNC", "spin": "singlet"}], "run_times": ["search over shapes, conformers and spins, with the learned potential OrbMol-v2, 4 runs (3 to 28 atoms): 13 to 297 s each on 4 vCPUs (AMD EPYC).", "PBE0-D3(BJ) relaxations and vibrations, in the DFT code (28 atoms): 265 s on 16 vCPUs (AMD EPYC).", "single points in four functionals, with PBE0's charges and bond orders, in the DFT code, 2 runs (28 to 31 atoms): 185 to 201 s each on 16 vCPUs (AMD EPYC, Intel Xeon).", "PBE0-D3(BJ) relaxations and vibrations, in the DFT code, 2 runs (3 to 10 atoms): 7 to 17 s each on 4 vCPUs (AMD EPYC).", "single points in four functionals, with PBE0's charges and bond orders, in the DFT code, 2 runs (3 to 10 atoms): 13 to 28 s each on 4 vCPUs (AMD EPYC).", "PBE0-D3(BJ) relaxations and vibrations, in the DFT code (21 atoms): 395 s on 8 vCPUs (Intel Xeon).", "single points in four functionals, with PBE0's charges and bond orders, in the DFT code (21 atoms): 139 s on 8 vCPUs (AMD EPYC).", "PBE0 single points without and with spin–orbit coupling, in the DFT code, 3 runs (21 to 31 atoms): 15 to 40 s each on 8 vCPUs (AMD EPYC).", "CCSD(T) in a triple-zeta basis, and MP2 in a quadruple-zeta one, in the DFT code, 2 runs (28 to 31 atoms): 38 to 63 s each on one H200.", "PBE0 single points without and with spin–orbit coupling, in the DFT code, 2 runs (3 to 10 atoms): 3 to 4 s each on 4 vCPUs (AMD EPYC).", "CCSD(T) in a triple-zeta basis, and MP2 in a quadruple-zeta one, in the DFT code (3 atoms): 3 s on 4 vCPUs (AMD EPYC).", "CCSD(T) in a triple-zeta basis, and MP2 in a quadruple-zeta one, in the DFT code (21 atoms): 392 s on 32 vCPUs (AMD EPYC).", "CCSD(T) in a triple-zeta basis, and MP2 in a quadruple-zeta one, in the DFT code (10 atoms): 11 s on 8 vCPUs (AMD EPYC).", "search for the saddle point, with the learned potential OrbMol-v2 (31 atoms): 864 s on 4 vCPUs (AMD EPYC).", "PBE0-D3(BJ) saddle search and vibrations, in the DFT code (31 atoms): 228 s on 16 vCPUs (AMD EPYC)."]}